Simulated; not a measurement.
{"formula": "Ca2InTaO6", "space_group": "C2/m", "property": "electric field gradients and quadrupole couplings", "method": {"name": "r²SCAN", "program": "dft", "known_error": "In our tests on 74 crystals, 83 quadrupole couplings of various elements lay typically 10% from the measured ones, and within 25% four times in five, though small ones can be far off."}, "notes": ["The gradients are for atoms at rest. Vzz is the tensor's principal value of largest size. A coupling is the size of eQVzz/h, for the isotope's tabulated quadrupole moment Q (Stone, IAEA, INDC(NDS)-0833, 2021). A site's number counts its element's sites in the structure's order.", "Spin–orbit coupling is left out, which can move the gradients at and beside In and Ta. In our tests it moved some heavy elements' by next to nothing, and Bi's in Bi₂Se₃ by over half.", "The remaining notes are on the crystal's structure and ground state.", "In a wide-gap oxide of Ti, V, Nb, Ta, Mo or W, the gap in r²SCAN is typically 0 to 15% below the measured edge of absorption, by our tests."], "caution": "Some of these results are doubtful; see the notes after them.", "structure": {"cell": {"a": 9.694, "b": 5.67, "c": 5.616, "beta": 124.88}, "sites": [["Ca", "4i", 0.2491, 0, 0.7252], ["In", "2a", 0, 0, 0], ["Ta", "2d", 0, 0.5, 0.5], ["O", "4i", 0.2637, 0, 0.1507], ["O", "8j", 0.0631, 0.2573, 0.3244]], "relaxed_in": "r²SCAN", "starting_structure": "a calculated one from the Alexandria database"}, "values": {"sites": {"Ca": {"Vzz_1e21_V_per_m2": -2.92, "asymmetry": 0.52, "isotope": "43Ca", "quadrupole_coupling_size_MHz": 2.89, "highest_NQR_line_MHz": 0.601}, "In": {"Vzz_1e21_V_per_m2": -3.03, "asymmetry": 0.98, "isotope": "115In", "quadrupole_coupling_size_MHz": 56.5, "highest_NQR_line_MHz": 8.64}, "Ta": {"Vzz_1e21_V_per_m2": -4.86, "asymmetry": 0.56, "isotope": "181Ta", "quadrupole_coupling_size_MHz": 373, "highest_NQR_line_MHz": 77.3}, "O1": {"Vzz_1e21_V_per_m2": 3.43, "asymmetry": 0.41, "isotope": "17O", "quadrupole_coupling_size_MHz": 2.12, "highest_NQR_line_MHz": 0.616}, "O2": {"Vzz_1e21_V_per_m2": 3.31, "asymmetry": 0.42, "isotope": "17O", "quadrupole_coupling_size_MHz": 2.05, "highest_NQR_line_MHz": 0.595}}}, "ground_state": {"method": "r²SCAN", "program": "dft", "energy_above_hull_meV_per_atom": 30, "magnetic_order": "none"}, "notes_on_the_results": {"notes": ["By Löwdin's projections, In's p orbital along the axis of Vzz holds 0.43 electrons, and the two across it 0.42 each on average. These counts move charge from anions to cations, so they compare only between sites with like neighbours, and to about 0.03 electron. In our tests an imbalance of under 0.2 electron followed the gradient poorly.", "Where the asymmetry is near 1, Vzz's sign and axis say little.", "The remaining notes are on the crystal's structure and ground state.", "The crystal lies 30 meV per atom above another structure of this formula, one from the Materials Project in space group P2_1/c."]}, "run_times": {"this_property": ["r²SCAN single point with electric field gradients (10 atoms, 300 k-points): 11 s on 4 vCPUs (AMD EPYC).", "r²SCAN single point (10 atoms, 300 k-points): 14 s on 4 vCPUs (AMD EPYC).", "Together these used 1.7 vCPU-minutes."]}}